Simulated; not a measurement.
{"formula": "TmPt2", "space_group": "Fd-3m", "property": "relaxed structure and ground state", "method": {"name": "RPBE", "program": "our DFT code", "in_general": "The crystal is relaxed with density functional theory in our DFT code, a plane-wave PAW code, using RPBE, a GGA functional, with spin. DFT starts from a learned potential's guess (PET-MAD or PET-OMat) where that lies near the starting structure, and from the starting structure too where the guess goes far. A few collinear magnetic orders are tried wherever a moment survives, and the relaxation keeps the starting symmetry unless such an order lowers it. All this is at 0 K, for perfectly ordered crystals, without zero-point energy, spin–orbit coupling, a Hubbard U or long-range dispersion forces.", "caveats": ["Holding 4f in the core can leave false steps in formation energy against La and Lu, which keep it in the valence. We haven't measured them in RPBE. A frozen 4f shell overstates the lanthanides' contraction. In our r²SCAN tests against measured cells, insulators' volumes were typically 2% too large with Pr or Nd and 1 to 2% too small with Dy to Tm, against 0.5% too large with Y, La or Lu.", "Our PAW files hold the 4f electrons of Tm in the core, as those of a trivalent ion, so its 4f moments and levels are left out unless a method treats that shell by name."]}, "notes": ["Tm is calculated as trivalent, with its 4f electrons held in the core, so their moment and levels are left out. Its PAW file is pslibrary's, regenerated by Quantum ESPRESSO 7.5's atomic code with an added f projector that was set by agreement with VASP.", "Holding 4f in the core can leave false steps in formation energy against La and Lu, which keep it in the valence. We haven't measured them in RPBE. A frozen 4f shell overstates the lanthanides' contraction. In our r²SCAN tests against measured cells, insulators' volumes were typically 2% too large with Pr or Nd and 1 to 2% too small with Dy to Tm, against 0.5% too large with Y, La or Lu."], "values": {"volume_Å3_per_atom": 19.0, "density_g_per_cm3": 16.29, "formation_energy_eV_per_atom": -1.09, "band_gap_eV": 0.0, "magnetic_order_without_4f_moments": "none"}, "structure": {"origin_choice": 2, "cell": {"a": 7.697}, "sites": [["Tm", "8a", 0.125, 0.125, 0.125], ["Pt", "16d", 0.5, 0.5, 0.5]], "relaxed_in": "RPBE", "starting_structure": "a measured one from the Crystallography Open Database", "before_relaxation": {"space_group": "Fd-3m", "origin_choice": 2, "cell": {"a": 7.556}, "sites": [["Tm", "8a", 0.125, 0.125, 0.125], ["Pt", "16d", 0.5, 0.5, 0.5]]}}, "measured": ["Measured at an unlisted temperature: a = 7.556 Å (Moriarty et al., Acta Crystallographica 21, 840, 1966; COD 2310232). The relaxed volume is 5.7% larger."], "notes_on_the_results": {"notes": ["Relaxed TmPt₂: space group Fd-3m, 6 atoms in the primitive cell, 19.00 Å³ per atom, 16.29 g/cm³", "Neighbours: Tm has 12 Pt at 3.19 Å and 4 Tm at 3.33 Å. Pt has 6 Pt at 2.72 Å and 6 Tm at 3.19 Å [icosahedron].", "Formation energy: −1.090 eV per atom, from hcp Tm (space group P6_3/mmc) and fcc Pt (space group Fm-3m).", "Magnetism: no moments. No lower state came from starting with parallel or opposed spins. Tm's 4f moment is left out, since its 4f electrons are held in the core.", "Band gap (RPBE): none, so it is a metal. The density of states at the Fermi level, averaged over about 0.1 eV, is 0.65 per eV per atom."]}, "run_times": {"this_calculation": ["Our DFT code, RPBE single point, 12 runs: from 3 s (6 atoms, 7×7×7 k-mesh, light settings) to 71 s (12 atoms, 216 k-points, spin-polarised, light settings) on 4 vCPUs (Intel Xeon), summing to 4.0 min.", "Our DFT code, RPBE relaxation (6 atoms, 7×7×7 k-mesh, 7 steps): 23 s on 4 vCPUs (Intel Xeon).", "Our DFT code, RPBE single point with band energies (6 atoms, 7×7×7 k-mesh, bands at 72 k-points): 8 s on 4 vCPUs (Intel Xeon).", "Together these used 18 vCPU-minutes."]}}